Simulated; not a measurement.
{"formula": "CrTiV2O6", "space_group": "R3", "property": "band gap", "method": {"name": "HSE06, without phonons or spin–orbit coupling", "program": "dft", "known_error": "In our tests on 44 magnetic insulators of 3d metals, HSE06 missed the measured gap, mostly an edge of absorption, by 0.7 eV on average, and was usually too wide."}, "notes": ["Whether the gap is direct is judged in the zone of the magnetic cell, which is twice as large as the crystal's primitive cell and folds its bands.", "HSE06 can hold up moments and open a false gap in a compound that is really a metal, as many with one d electron or a mixed valence are.", "The remaining notes are on the crystal's structure and ground state.", "r²SCAN+U can choose the wrong magnetic order, or give one to a crystal that really has none."], "structure": {"cell": {"a": 5.036, "c": 13.861}, "sites": [["Cr", "3a", 0, 0, 0], ["Ti", "3a", 0, 0, 0.4971], ["V", "3a", 0, 0, 0.1991], ["V", "3a", 0, 0, 0.6944], ["O", "9b", 0.0094, 0.6924, 0.5951], ["O", "9b", 0.0195, 0.3731, 0.7651]], "relaxed_in": "r²SCAN+U (U = 1 eV on Cr, 1.4 eV on Ti and 1 eV on V)", "starting_structure": "a calculated one from the Alexandria database"}, "values": {"band_gap_eV": 1.41, "gap_type": "indirect", "least_direct_gap_eV": 1.62, "sizes_of_the_largest_moments_within_atomic_spheres_μB": {"Cr": 2.41, "V": 2.01}}, "ground_state": {"method": "r²SCAN+U", "program": "dft", "energy_above_hull_meV_per_atom": 14, "band_gap_eV": 0.75, "magnetic_order": "antiferromagnetic"}, "notes_on_the_results": {"notes": ["The remaining notes are on the crystal's structure and ground state.", "The crystal's relaxation began in space group P1 with 10 atoms in the primitive cell, and ended within 0.03 Å of the higher symmetry of space group R3.", "Another structure of this formula, one from our own calculations in space group R3 too but with its atoms arranged differently, lies 12 meV per atom below the crystal."]}, "run_times": {"this_property": ["HSE06 single point with band energies (20 atoms, 32 k-points, bands at 4 k-points, spin-polarised): 60 s on 16 vCPUs (AMD EPYC)."]}}